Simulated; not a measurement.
{"formula": "Cs2TlAsF6", "space_group": "Fm-3m", "property": "refractive index and optical absorption", "method": {"name": "r²SCAN by independent particles, moved to HSE06's gap, without excitons, local fields, phonons or spin–orbit coupling", "program": "dft", "known_error": "In our tests on 54 crystals with direct gaps over 1.2 eV, it missed the refractive index measured below the gap by 3% on average, while Abbe numbers were about a quarter too high, and absorption near the edge was often only half the measured."}, "notes": ["The onsets share the error of HSE06's gap. In our tests on ten halides of Tl or Pb, HSE06 without spin–orbit coupling missed the measured gap by 0.3 eV on average, either way.", "In our tests on five halides of Tl or Pb, HSE06's gap with the coupling was 0.4 to 1.0 eV narrower than the measured one.", "The remaining notes are on the crystal's structure and ground state.", "Without spin–orbit coupling, the gap in r²SCAN of a halide of Tl or Pb is typically about 10% too narrow.", "With spin–orbit coupling a gap in r²SCAN is usually too narrow, so it needn't be nearer the real one than the gap without."], "caution": "Some of these results are doubtful; see the notes after them.", "values": {"refractive_index_at_long_wavelengths": 1.76, "electronic_permittivity": 3.09, "refractive_index_at_589_nm": 1.81, "abbe_number": 18, "onset_of_direct_absorption_at_1_per_μm_eV": 3.49, "onset_above_band_gap_eV": 0.01, "onset_of_direct_absorption_at_10_per_μm_eV": 4.16, "direct_absorption_at_589_nm_per_μm": 0, "efficiency_of_an_ideal_solar_cell_0.5_μm_thick_by_direct_absorption_percent": 1.3}, "structure": {"cell": {"a": 9.413}, "sites": [["Cs", "8c", 0.25, 0.25, 0.25], ["Tl", "4a", 0, 0, 0], ["As", "4b", 0.5, 0.5, 0.5], ["F", "24e", 0.2817, 0, 0]], "relaxed_in": "r²SCAN", "starting_structure": "a calculated one from the Materials Project"}, "ground_state": {"method": "r²SCAN", "program": "dft", "energy_above_hull_meV_per_atom": 74, "magnetic_order": "none"}, "notes_on_the_results": {"notes": ["Every transition is moved up by 0.65 eV, which makes the least direct gap 3.48 eV, as in HSE06. That is also its band gap.", "The transition across r²SCAN's least direct gap, at Γ, is allowed: its Kane energy 2|p|²/m is 6.96 eV, as a mean over polarisations. That is summed over the 3 transitions within about 0.03 eV of the lowest.", "Up to 10 eV, the mean ε₂, smoothed by 0.1 eV, has peaks of 4.1 at 5.4 eV, 2.5 at 6.6 eV and 2.2 at 9.2 eV.", "Spin–orbit coupling, which is left out, narrows the least direct gap by 0.58 eV, and may move the onsets by as much. A solar cell's efficiency could be far from this one."]}, "run_times": {"this_property": ["HSE06 single point (10 atoms, 4×4×4 k-mesh): 9 s on 16 vCPUs (AMD EPYC).", "r²SCAN single point with independent-particle optics (10 atoms, 5×5×5 k-mesh, 85 bands, k·p interpolation between the k-points): 14 s on 4 vCPUs (Intel Xeon).", "r²SCAN single point with independent-particle optics (10 atoms, 5×5×5 k-mesh, 1 k-point for the optics, 19 empty bands): 6 s on 4 vCPUs (Intel Xeon).", "Together these used 3.7 vCPU-minutes."]}}